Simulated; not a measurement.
{"formula": "BaAuGe", "space_group": "P6_3/mmc", "property": "plasma frequency and Fermi velocity", "method": {"name": "r²SCAN", "program": "The DFT code and BoltzTraP2 26.3.1", "known_error": "In our tests on 28 metals, its plasma frequencies missed the measured ones by 13% in the median and were mostly too high, most of all in the magnets Fe and FeSn, at 1.7 and 2.6 times the measured."}, "notes": ["BoltzTraP2 interpolated the bands from 680 irreducible k-points. The sums over the Fermi surface are at 300 K, without spin–orbit coupling. The plasma frequency is Drude's, unscreened. All electrons are taken to have one mean free path λ, which isn't calculated. Correlations that make electrons heavier are left out.", "These are the figures of the magnetic order that is given, and can change much with that order."], "caution": "The crystal's structure or ground state is in some doubt; see the notes after the results.", "structure": {"cell": {"a": 4.463, "c": 9.82}, "sites": [["Ba", "2a", 0, 0, 0], ["Au", "2c", "1/3", "2/3", 0.25], ["Ge", "2d", "1/3", "2/3", 0.75]], "relaxed_in": "r²SCAN", "starting_structure": "a calculated one from the Alexandria database"}, "values": {"plasma_frequency_eV": 4.33, "rms_fermi_velocity_1e5_m_per_s": 5.16, "resistivity_times_mean_free_path_1e-16_ohm_m2": 16.3, "lowest_plasma_frequency_eV": 1.61, "highest_plasma_frequency_eV": 5.18, "resistivity_times_mean_free_path_along_best_axis_1e-16_ohm_m2": 11.9, "resistivity_times_mean_free_path_along_worst_axis_1e-16_ohm_m2": 63.6, "spin_polarisation_of_current_percent": -7}, "ground_state": {"method": "r²SCAN", "program": "dft", "energy_above_hull_meV_per_atom": 35, "magnetic_order": "ferromagnetic", "kind_of_order_is_decided_in_this_method": false}, "notes_on_the_results": {"notes": ["The plasma frequency is 5.18 eV in the ab plane and 1.61 along c, with a root mean square of 4.33.", "The resistivity times λ is 11.9 × 10⁻¹⁶ Ω m² in the ab plane and 63.6 along c, with a harmonic mean of 16.3.", "The mean plasma frequency is 2.96 eV for the majority spin and 3.16 eV for the minority spin, which add in squares. In these sums the two spins have 0.32 and 0.44 states per eV and atom, with root-mean-square velocities of 5.44 and 4.96 × 10⁵ m/s. With one relaxation time, the current's spin polarisation is 7%, in favour of the minority spin.", "The remaining notes are on the crystal's structure and ground state.", "The magnetic order is undecided, since the lowest states are too close to rank with confidence. DFT often gives a metal weak moments that the real one lacks, so this one's may not be real."]}, "run_times": {"this_property": ["r²SCAN single point with band energies (6 atoms, 605 k-points, bands at 48 k-points, spin-polarised): 39 s on 4 vCPUs (Intel Xeon).", "r²SCAN single point with band energies, 6 runs (6 atoms, 605 k-points, spin-polarised): from 13 s (bands at 680 k-points) to 29 s (bands at 320 k-points) on 16 vCPUs, summing to 2.2 min.", "BoltzTraP2, band interpolation and Boltzmann transport, 4 runs (6 atoms): from 10 s (10 bands, 48 irreducible k-points) to 12 s (12 bands, 680 irreducible k-points) on 4 vCPUs (Intel Xeon), summing to 43 s.", "Together these used 40 vCPU-minutes."]}}